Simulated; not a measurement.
{"material": "amorphous Hf₃₉Zr₂₇La₂₆Al₈ oxynitride with 42% N", "nominal_atomic_percent": {"Al": 3.18, "Hf": 15.52, "La": 10.35, "N": 25.28, "O": 34.91, "Zr": 10.75}, "how_its_cells_were_made": "The learned potential PET-MAD-S 1.6 cooled 6 melts of about 102 atoms (starting temperature 4300 to 4500 K) at 95 to 99 K/ps, with its pressure corrected to DFT's, to 45% of their starting temperature, and then to 300 K in a few ps. VASP, in r²SCAN+rVV10 without spin, then relaxed each glass's atoms and volume at 0 K. Springs kept the hot anions from pairing. So fast a quench leaves more disorder than a real glass has, and the composition may really crystallise or unmix.", "cell": "Number 4 of 6. One cell's values scatter about the glass's.", "atoms_in_the_cell": {"Al": 3, "Hf": 16, "La": 11, "N": 26, "O": 36, "Zr": 11}, "structure": {"method": "A learned potential's quench, last relaxed in r²SCAN+rVV10 by our DFT code.", "cubic_cell_side_angstrom": 11.353, "positions_angstrom": {"Al": [[7.51, 3.41, 9.53], [1.69, 4.41, 2.77], [8.75, 7.14, 0.29]], "Hf": [[10.95, 9.7, 1.1], [7.21, 5.65, 2.19], [4.67, 0.46, 1.75], [8.79, 6.26, 8.59], [10.04, 3.2, 7.75], [5.66, 4.9, 7.91], [2.93, 6.51, 8.4], [1.82, 7.24, 0.26], [8.82, 11.19, 7.09], [0.14, 1.42, 2.3], [3.19, 9.19, 2.39], [8.99, 0.22, 4.03], [4.65, 6.88, 4.7], [6.16, 1.25, 10.41], [2.04, 0.59, 10.56], [11.05, 2.98, 4.92]], "La": [[7.53, 4.18, 5.1], [11.21, 8.92, 8.66], [10.62, 6.34, 2.75], [5.62, 1.47, 7.17], [0.23, 4.01, 10.91], [7.41, 9.72, 1.66], [2.84, 4.08, 6.0], [8.52, 7.97, 5.53], [5.6, 8.21, 7.58], [3.86, 3.92, 10.51], [0.54, 9.53, 4.53]], "N": [[7.05, 3.6, 2.69], [5.86, 10.93, 0.23], [5.18, 5.13, 1.01], [1.36, 11.24, 8.82], [3.24, 8.67, 8.58], [10.19, 1.42, 6.48], [3.72, 8.07, 0.54], [0.62, 3.44, 6.85], [1.94, 5.9, 10.12], [8.99, 7.77, 9.95], [5.98, 8.27, 5.21], [4.42, 6.3, 6.6], [0.52, 4.74, 4.18], [7.6, 0.66, 2.56], [4.49, 10.86, 6.09], [10.63, 10.84, 2.84], [7.03, 7.34, 0.98], [3.16, 10.89, 0.71], [9.7, 10.82, 8.92], [8.0, 2.1, 10.82], [5.68, 2.95, 9.23], [5.02, 10.11, 2.91], [9.81, 2.16, 3.42], [1.59, 10.87, 6.16], [10.18, 7.1, 7.35], [7.81, 9.28, 7.56]], "O": [[1.67, 6.28, 6.87], [1.09, 8.55, 2.04], [4.95, 2.27, 0.74], [9.8, 10.14, 5.69], [0.55, 8.62, 10.85], [10.3, 2.26, 0.81], [4.01, 0.15, 9.38], [2.95, 1.78, 6.6], [8.4, 6.07, 3.78], [9.66, 8.18, 1.44], [1.17, 1.77, 4.23], [7.93, 9.71, 3.92], [5.77, 5.5, 3.77], [6.03, 8.73, 9.98], [10.87, 2.13, 9.28], [3.12, 7.88, 3.87], [4.28, 1.7, 3.43], [9.68, 4.4, 5.99], [1.23, 5.66, 1.49], [3.3, 4.47, 3.48], [7.23, 5.14, 9.56], [7.27, 6.11, 7.11], [6.93, 0.26, 8.81], [1.37, 3.0, 1.75], [7.39, 0.48, 5.64], [9.05, 5.52, 1.03], [9.97, 4.71, 9.19], [2.02, 2.53, 10.42], [5.56, 3.65, 6.27], [4.88, 6.28, 9.33], [10.85, 7.4, 4.74], [8.0, 3.07, 7.83], [0.34, 0.21, 0.31], [3.57, 4.45, 8.21], [2.26, 10.72, 3.38], [9.16, 10.49, 0.14]], "Zr": [[3.02, 10.5, 7.71], [4.95, 3.67, 2.51], [3.0, 0.55, 4.85], [11.27, 5.88, 6.11], [5.38, 6.85, 11.27], [4.35, 9.81, 10.62], [0.87, 1.21, 7.26], [8.33, 2.31, 1.77], [7.95, 9.6, 9.52], [5.99, 10.21, 4.7], [9.8, 0.87, 10.51]]}}, "density": {"method": "The volume that VASP's r²SCAN+rVV10 gave after the learned potential's quench.", "known_error": "It was 4% from the measured density (root mean square) in 45 oxide glasses and dense films.", "g_per_cm3": 7.27}, "thermal_conductivity": {"method": "Calculated by the harmonic theory of Allen and Feldman, in r²SCAN+rVV10 without spin, by our plane-wave PAW DFT code. That relaxed the cell's atoms again at its volume, to 0.003 eV/Å, and found its force constants by perturbation theory, at 500 eV and Γ. They were interpolated to 4×4×4 wavevectors, with the long-ranged forces of the Born charges. A mode's diffusivity sums its couplings to the others by the heat flux, and we gave that sum's delta function a Gaussian's standard deviation of 1 meV, which is four spacings of the lower half of the modes. The modes have Bose–Einstein statistics, and the structure is frozen at every temperature. Anharmonicity, the long free paths of sound waves, any electrons' heat and a film's interfaces are left out.", "known_error": "It usually reads low, and it failed its check on films. For about 55 bulk oxide glasses at room temperature, it gave a median 0.8 of the measured value, and 0.65 to 1.1 for eight in ten. About a quarter of those were measured as diffusivities, which we multiplied by our own heat capacities. For 19 oxide and nitride films the median was 0.8 too, but that range was 0.5 to 1.6, and it predicted the changes between one laboratory's films no better than assuming none. In–Zn and In–Ga–Zn oxides read 0.45 to 0.75, and no oxide of Hf or Zr could be checked. Other temperatures are nearly unchecked, and the cold values can be much lower still, as Si₃N₄'s was at 100 K.", "at_300_k_w_per_m_k": 0.75, "along_x_y_and_z_at_300_k_w_per_m_k": [0.743, 0.74, 0.766], "by_temperature_w_per_m_k": {"100 K": 0.379, "150 K": 0.517, "200 K": 0.621, "250 K": 0.696, "300 K": 0.75, "400 K": 0.816, "500 K": 0.853, "600 K": 0.875}}, "dielectric_response": {"method": "Perturbation theory in r²SCAN+rVV10 by our DFT code, on a shifted 2×2×2 mesh, with the ions' part from the harmonic modes at Γ. One soft mode can dominate that part in a cell.", "known_error": "These weren't themselves checked against measurements. In 356 oxide cells both constants were a median 2% above those of a method in VASP, whose static constant erred by about 25% against measured oxides. That one was 1.6 to 1.8 times too high for five of nine films with much La or Zr, and only 0.4 to 0.6 of the four highest measured constants, those of Nb₂O₅, SrTa₂O₆, LaLuO₃ and a bismuth borate.", "electronic_dielectric_constant": 5.53, "static_dielectric_constant": 26.8, "mean_born_charges_e": {"Al": 2.81, "Hf": 4.72, "La": 4.26, "N": -3.3, "O": -2.71, "Zr": 4.77}}, "run_times": ["r²SCAN+rVV10 relaxation, perturbation theory with a field and Allen–Feldman sums in our DFT code (103 atoms): 898 s on 16 vCPUs (AMD EPYC)."]}